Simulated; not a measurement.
{"formula": "Rh6Al2B", "space_group": "Fm-3m", "property": "orbital make-up of the electronic states", "method": {"name": "r²SCAN, with Löwdin's projections of the states", "program": "our DFT code", "known_error": "In our tests on 61 crystals, our DFT code and VASP agreed within 0.05 eV on a centre and 1 point on a share nine times in ten, but another choice of orbitals often changes a share by 10 to 60% of itself, and typically moves a centre by 0.1 eV, or by 0.3 for an early metal's d and 0.7 for a metal's p."}, "notes": ["Our DFT code projects the states on free atoms' orbitals, made orthogonal by Löwdin's method, and our own script averages over energy, so counts and shares are approximate.", "A shell's centre is the mean energy of the middle 80% of its filled states, over all its element's atoms, and its marks are the means around their 10% and 90% points. Its count includes its share of the bonds, so a formally empty shell has one too.", "Energies are from the Fermi level, and states are counted down to −12 eV, or −17 for Al 3p and B 2p. A shell may have gaps between its marks, so its centre is a mean and needn't be a level. Weight in a distant band can pull a mark far out, and the centre too.", "Densities of states are of both spins, and are converged to about 5%, except beside narrow peaks and in dips. Those at the Fermi level are averaged over about 0.1 eV, so beside a steep edge they take in its tail.", "The rest of the states lies in shells that aren't named, such as most elements' outer s, or in no orbital, as between the atoms. Most metals' empty p shells aren't projected on, so their neighbours' counts and shares take in part of that weight."], "values": {"filled_shells": {"Rh 4d": {"electrons_per_atom": 8.2, "centre_eV": -2.8, "lower_mark_eV": -5.4, "upper_mark_eV": -0.7}, "Al 3p": {"electrons_per_atom": 2.0, "centre_eV": -3.73, "lower_mark_eV": -6.2, "upper_mark_eV": -1.3}, "B 2p": {"electrons_per_atom": 2.3, "centre_eV": -5.23, "lower_mark_eV": -6.8, "upper_mark_eV": -1.7}}, "states_at_the_fermi_level_per_eV_per_atom": 0.62, "mean_states_per_eV_per_atom_in_ranges_from_the_fermi_level": {"−1.5 to 0 eV": 1.14, "−0.3 to 0 eV": 0.75, "0 to 0.3 eV": 0.54, "0 to 1.5 eV": 0.4}, "shares_at_the_fermi_level_percent": {"Rh 4d": 74, "Al 3p": 4, "B 2p": 3, "the rest": 18}, "states_at_the_fermi_level_per_eV_per_atom_of_its_element": {"Rh 4d": 0.69, "Al 3p": 0.11, "B 2p": 0.19}}, "structure": {"cell": {"a": 7.804}, "sites": [["Rh", "24e", 0.258, 0, 0], ["Al", "8c", 0.25, 0.25, 0.25], ["B", "4a", 0, 0, 0]], "relaxed_in": "r²SCAN", "starting_structure": "a calculated one from the Alexandria database"}, "ground_state": {"method": "r²SCAN", "program": "our DFT code", "energy_above_hull_meV_per_atom": 68, "magnetic_order": "none"}, "notes_on_the_results": {"notes": ["Within 1.5 eV of the Fermi level the density of states, per eV and atom and averaged over about 0.1 eV, is highest (2.09) at −0.90 eV. It stays above half of that from −1.23 to −0.68 eV. Within 1.5 eV of the Fermi level it is lowest (0.064) at +1.15 eV."]}, "run_times": {"this_property": ["Our DFT code, r²SCAN single point with density of states (9 atoms, 8×8×8 k-mesh, 15×15×15 k-mesh for the density of states): 27 s on 4 vCPUs (AMD EPYC)."]}}